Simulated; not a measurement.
{"formula": "SnMo(PO4)2", "space_group": "C2/m", "property": "magnetic ordering temperature, exchange couplings and magnons", "method": {"name": "r²SCAN+U (U = 2.7 eV on Mo) fit to collinear orders' energies, with a classical Monte Carlo", "program": "The DFT code and UppASD 6.0.2", "known_error": "On oxides and fluorides with a U it was mostly too low, and came within a quarter of the measured ordering temperature for 7 of 9 in our first test but only 1 of 11 in a second, where it gave 0.1 to 2 times the measured one, and it was far too high for a ferromagnetic iodide."}, "notes": ["These values belong to the calculated collinear order, which may well not be the real one, and another order would have others.", "The couplings are from the energies of collinear orders, with the relaxed crystal held. 10 runs were made, in cells of up to 24 atoms. The k-meshes have 30 to 45 points.", "The model leaves out anisotropy, which can hold a collinear order against a small gain.", "The Curie–Weiss temperature is much rougher than an ordering temperature, and can have the wrong sign where couplings compete.", "A coupling's neighbours are the number of such pairs that an atom of its first site has, on average.", "With the same couplings, quantum spins S would have mean-field and Curie–Weiss temperatures (S + 1)/S times as large as these classical ones.", "With a U the couplings and magnons may still be too strong. Classical spins order too low, which can hide that in the temperature.", "The values leave out spin–orbit coupling.", "The remaining notes are on the crystal's structure and ground state.", "The gap in r²SCAN+U may be too narrow, but a U on Mo or W can also open a gap in a crystal that is really a metal.", "r²SCAN+U can choose the wrong magnetic order, or give one to a crystal that really has none."], "caution": "Some of these results are doubtful; see the notes after them.", "values": {"neel_temperature_K": null, "mean_field_temperature_K": 27, "curie_weiss_temperature_K": -33, "model_keeps_the_order": false, "magnon_bandwidth_meV": null, "mean_spins_with_what_they_induce_μB": {"Mo": 2.0}, "chief_couplings": [{"pair": "Mo–Mo", "distance_Å": 4.83, "neighbours": 4, "spins": "half opposed", "J_meV": -0.38}, {"pair": "Mo–Mo", "distance_Å": 5.33, "neighbours": 2, "spins": "opposed", "J_meV": -2.84}, {"pair": "Mo–Mo", "distance_Å": 7.43, "neighbours": 2, "spins": "opposed", "J_meV": -0.66}, {"pair": "Mo–Mo", "distance_Å": 8.72, "neighbours": 4, "spins": "half opposed", "J_meV": 0.05}, {"pair": "Mo–Mo", "distance_Å": 9.15, "neighbours": 4, "spins": "parallel", "J_meV": -0.03}]}, "structure": {"cell": {"a": 8.051, "b": 5.332, "c": 7.435, "beta": 92.46}, "sites": [["Sn", "2a", 0, 0, 0], ["Mo", "2c", 0, 0, 0.5], ["P", "4i", 0.3646, 0, 0.7215], ["O", "4i", 0.2396, 0, 0.5574], ["O", "4i", 0.2905, 0, 0.9039], ["O", "8j", 0.0264, 0.2616, 0.2984]], "relaxed_in": "r²SCAN+U (U = 2.7 eV on Mo)", "starting_structure": "a calculated one from the Alexandria database"}, "ground_state": {"method": "r²SCAN+U", "program": "dft", "energy_above_hull_meV_per_atom": 92, "magnetic_order": "antiferromagnetic"}, "notes_on_the_results": {"notes": ["They are fitted to E = −Σ J e·e over pairs of unit vectors, so a positive J favours parallel spins. There are 5 couplings, out to 9.1 Å, which take in those of longer bonds. The fit has no separate term for 3 bonds within that reach. They have as many terms as there are energies, so nothing tests the fit.", "All of one atom's couplings add up to: Mo +6.87 meV. In such a sum each counts as positive where it favours this order. In the model, parallel spins lie 7.7 meV per spin above this order, with the structure held.", "Cooled in UppASD, the model ends in a spiral or canted state, 0.03 meV per spin below this order. That gain is 0.8% of the cooled state's energy. In that state the Mo–Mo pairs at 4.83 Å that are parallel in this order have a mean cosine of +0.17, and the Mo–Mo pairs at 4.83 Å that are opposed in this order have a mean cosine of −0.34.", "In a classical Monte Carlo (UppASD) the cooled state orders at 10 K, against 27 K in mean field. Since that state isn't the collinear order that was calculated, only the mean-field figure, which is nearly the same for both, is given as a value. In one direction the order has next to no stiffness, so the Monte Carlo's figure depends much on the shape of the sample that was simulated, and isn't given as a value."]}, "run_times": {"this_property": ["r²SCAN+U single point, 6 runs (24 atoms, spin-polarised): from 8 s (36 k-points) to 23 s (45 k-points) on 16 vCPUs (AMD EPYC), summing to 91 s.", "r²SCAN+U single point, 4 runs (24 atoms, spin-polarised): from 30 s (30 k-points) to 41 s (32 k-points) on 4 vCPUs (AMD EPYC), summing to 2.4 min.", "UppASD, classical Heisenberg Monte Carlo temperature scan with the model's ground state and spin waves (2 spins and 16 couplings per cell, supercells of some thousands of spins): 42 s on 16 vCPUs (AMD EPYC).", "Together these used 45 vCPU-minutes."]}}